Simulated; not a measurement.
{"material": "WTeSe on MoTe₂", "family": "stacked monolayers of transition-metal dichalcogenides", "design": {"first": "MoTe2", "second": "WTeSe"}, "what": "The band offsets of one monolayer on another. The barrier for an electron is the second sheet's conduction edge less the first's, and for a hole the first's valence edge less the second's. Where a sheet's two faces are of different elements, the one named last faces the other sheet. A polar sheet's free structure may be given either way up. No sheet's stability was tested. Structures are Cartesian, in Å.", "method": "Each free sheet is relaxed in r²SCAN+rVV10 within its structure type, after a rough relaxation in PBEsol. Its band edges against the vacuum are HSE06's, with r²SCAN's shift by spin–orbit coupling. A slightly strained common cell, relaxed in r²SCAN+rVV10, adds the dipole that joining makes. It stands for a twisted or incommensurate stack, on which the spacing and binding depend. The sheets' mixing of states and screening of each other are left out, as are excitons, and an alloy is one ordered cell. All is in VASP, without spin polarisation.", "check_against_measurements": {"summary": "Five measured barriers for electrons, all between dichalcogenides of Mo, W or Pt, were missed by 0.07 eV on average, and the difference between two that share a sheet by 0.13 eV, against 0.29 for predicting no change. Three are differences of excitons' energies that neglect their binding, so are probably too small (Baranowski 2017, Catanzaro 2023, Zhao 2024), one is converted from a valence offset (Li 2021, with Goryca 2019's gaps), and the only one from tunnelling spectra was missed by 0.26 eV (Zhang 2025). No polar sheet, no sheet of Zr, Hf or Pd, and no gap or binding energy was checked.", "properties": {"barrier for electrons": {"bar": "missed, with only five measured junctions and four independent changes, where it asks for six of each (their error in a change was 0.13 eV, against 0.29 for predicting none)", "least_change_taken_as_resolved": "0.3 eV"}}, "failed": {"barrier for holes": "an error in a change of 1.12 eV, against a bar of 0.35 and 1.07 for predicting no change, mostly through three doubtful measurements among nine"}}, "caution": "Some of these results are doubtful; see the notes after them.", "first": {"name": "MoTe2", "formula": "MoTe2", "structure_type": "trigonal prisms, like MoS₂", "edges_against_the_facing_vacuum_eV": {"r2SCAN": {"valence": -5.036, "conduction": -3.867}, "HSE06": {"valence": -5.216, "conduction": -3.713}, "HSE06_with_spin_orbit_shift": {"valence": -5.084, "conduction": -3.716}}, "edges_in_this_cell's_zone": ["K", "K"], "gap_eV": 1.367, "least_direct_gap_eV": 1.367, "vacuum_rise_from_far_to_facing_side_eV": 0.0, "before_relaxing": {"symbols": ["Te", "Mo", "Te"], "cell": [[3.5894, 0.0, 0.0], [-1.7947, 3.108512, 0.0], [0.0, 0.0, 17.58497]], "positions": [[0.0, 2.072341, 7.0], [0.0, 0.0, 8.792485], [0.0, 2.072341, 10.58497]]}, "relaxed": {"symbols": ["Te", "Mo", "Te"], "cell": [[3.542262, 0.0, 0.0], [-1.771131, 3.067689, 0.0], [0.0, 0.0, 17.591053]], "positions": [[-0.0, 2.045126, 7.0], [-0.0, 0.0, 8.795526], [-0.0, 2.045126, 10.591053]]}}, "second": {"name": "WTeSe", "formula": "WTeSe", "structure_type": "trigonal prisms, like MoS₂", "edges_against_the_facing_vacuum_eV": {"r2SCAN": {"valence": -5.487, "conduction": -4.011}, "HSE06": {"valence": -5.675, "conduction": -3.876}, "HSE06_with_spin_orbit_shift": {"valence": -5.42, "conduction": -3.926}}, "edges_in_this_cell's_zone": ["K", "K"], "gap_eV": 1.493, "least_direct_gap_eV": 1.493, "vacuum_rise_from_far_to_facing_side_eV": 0.772, "before_relaxing": {"symbols": ["Se", "W", "Te"], "cell": [[3.3667, 0.0, 0.0], [-1.68335, 2.915648, 0.0], [0.0, 0.0, 17.626594]], "positions": [[-0.0, 1.943765, 7.0], [0.0, 0.0, 8.681272], [-0.0, 1.943765, 10.626594]]}, "relaxed": {"symbols": ["Se", "W", "Te"], "cell": [[3.420132, 0.0, 0.0], [-1.710066, 2.961921, 0.0], [0.0, 0.0, 17.471381]], "positions": [[-0.0, 1.974614, 7.0], [-0.0, 0.0, 8.614194], [-0.0, 1.974614, 10.471381]]}}, "alignment": "type II, with electrons in WTeSe and holes in MoTe₂, 1.21 eV apart", "barriers_from_first_into_second_eV": {"electron": -0.153, "hole": 0.279}, "stack": {"principal_strains": [[0.0025, 0.0025], [-0.0025, -0.0025]], "spacing_A": 3.695, "rigid_binding_meV_per_A2": 17.37, "rise_of_second_sheet_by_the_dipole_eV": 0.057, "before_relaxing": {"symbols": ["Te", "Mo", "Te", "Te", "Mo", "Te", "Te", "Mo", "Te", "Te", "Mo", "Te", "Te", "Mo", "Te", "Te", "Mo", "Te", "Te", "Mo", "Te", "Te", "Mo", "Te", "Te", "Mo", "Te", "Te", "Mo", "Te", "Te", "Mo", "Te", "Te", "Mo", "Te", "Se", "W", "Te", "Se", "W", "Te", "Se", "W", "Te", "Se", "W", "Te", "Se", "W", "Te", "Se", "W", "Te", "Se", "W", "Te", "Se", "W", "Te", "Se", "W", "Te", "Se", "W", "Te", "Se", "W", "Te", "Se", "W", "Te", "Se", "W", "Te"], "cell": [[12.301146, 0.0, 0.0], [-6.150573, 10.653105, 0.0], [0.0, 0.0, 24.491434]], "positions": [[-1.025096, 8.877587, 7.0], [-3.075287, 8.877587, 8.795526], [-1.025096, 8.877587, 10.591053], [-1.025096, 5.326552, 7.0], [-3.075287, 5.326552, 8.795526], [-1.025096, 5.326552, 10.591053], [2.050191, 7.10207, 7.0], [-0.0, 7.10207, 8.795526], [2.050191, 7.10207, 10.591053], [5.125477, 8.877587, 7.0], [3.075286, 8.877587, 8.795526], [5.125477, 8.877587, 10.591053], [2.050191, 3.551035, 7.0], [-0.0, 3.551035, 8.795526], [2.050191, 3.551035, 10.591053], [5.125477, 5.326552, 7.0], [3.075286, 5.326552, 8.795526], [5.125477, 5.326552, 10.591053], [-4.100382, 7.10207, 7.0], [6.150573, 7.10207, 8.795526], [-4.100382, 7.10207, 10.591053], [2.050191, 0.0, 7.0], [0.0, 0.0, 8.795526], [2.050191, 0.0, 10.591053], [5.125477, 1.775517, 7.0], [3.075286, 1.775517, 8.795526], [5.125477, 1.775517, 10.591053], [8.200764, 3.551035, 7.0], [6.150573, 3.551035, 8.795526], [8.200764, 3.551035, 10.591053], [8.200764, 0.0, 7.0], [6.150573, 0.0, 8.795526], [8.200764, 0.0, 10.591053], [-1.025096, 1.775517, 7.0], [9.225859, 1.775517, 8.795526], [-1.025096, 1.775517, 10.591053], [8.826178, 1.262626, 14.020053], [10.245541, 2.628409, 15.634247], [8.826178, 1.262626, 17.491434], [6.460573, 3.721035, 14.020053], [7.879936, 5.086818, 15.634247], [6.460573, 3.721035, 17.491434], [5.514331, 0.443157, 14.020053], [6.933694, 1.808939, 15.634247], [5.514331, 0.443157, 17.491434], [4.094968, 6.179444, 14.020053], [5.514331, 7.545226, 15.634247], [4.094968, 6.179444, 17.491434], [3.148726, 2.901565, 14.020053], [4.568089, 4.267348, 15.634247], [3.148726, 2.901565, 17.491434], [-3.948089, 10.276792, 14.020053], [3.621847, 0.98947, 15.634247], [-3.948089, 10.276792, 17.491434], [1.729363, 8.637852, 14.020053], [3.148726, 10.003635, 15.634247], [1.729363, 8.637852, 17.491434], [0.783121, 5.359974, 14.020053], [2.202484, 6.725757, 15.634247], [0.783121, 5.359974, 17.491434], [-0.163121, 2.082096, 14.020053], [1.256242, 3.447878, 15.634247], [-0.163121, 2.082096, 17.491434], [5.04121, 9.457322, 14.020053], [0.31, 0.17, 15.634247], [5.04121, 9.457322, 17.491434], [-1.582484, 7.818383, 14.020053], [-0.163121, 9.184165, 15.634247], [-1.582484, 7.818383, 17.491434], [9.77242, 4.540504, 14.020053], [-1.109363, 5.906287, 15.634247], [9.77242, 4.540504, 17.491434], [7.406815, 6.998913, 14.020053], [-3.474968, 8.364696, 15.634247], [7.406815, 6.998913, 17.491434]]}, "relaxed": {"symbols": ["Te", "Mo", "Te", "Te", "Mo", "Te", "Te", "Mo", "Te", "Te", "Mo", "Te", "Te", "Mo", "Te", "Te", "Mo", "Te", "Te", "Mo", "Te", "Te", "Mo", "Te", "Te", "Mo", "Te", "Te", "Mo", "Te", "Te", "Mo", "Te", "Te", "Mo", "Te", "Se", "W", "Te", "Se", "W", "Te", "Se", "W", "Te", "Se", "W", "Te", "Se", "W", "Te", "Se", "W", "Te", "Se", "W", "Te", "Se", "W", "Te", "Se", "W", "Te", "Se", "W", "Te", "Se", "W", "Te", "Se", "W", "Te", "Se", "W", "Te"], "cell": [[12.301146, 0.0, 0.0], [-6.150573, 10.653105, 0.0], [0.0, 0.0, 24.76118]], "positions": [[-1.025326, 8.877297, 7.00036], [-3.074289, 8.878112, 8.791846], [-1.022921, 8.881208, 10.587669], [-1.024768, 5.326525, 7.000472], [9.226717, 5.325897, 8.79259], [-1.025325, 5.327398, 10.590176], [2.049996, 7.102274, 7.000483], [0.000272, 7.102121, 8.793806], [2.050794, 7.100239, 10.590213], [5.125346, 8.877318, 7.000076], [3.074444, 8.876662, 8.792698], [5.125904, 8.873265, 10.581805], [2.049978, 3.550858, 7.000389], [-0.00076, 3.551333, 8.793115], [2.047351, 3.552212, 10.588325], [5.125705, 5.326663, 7.00037], [3.075374, 5.326529, 8.79344], [5.128086, 5.32402, 10.588556], [-4.100455, 7.102357, 7.000161], [6.151449, 7.100897, 8.79182], [-4.09606, 7.102258, 10.583857], [2.050357, -6e-06, 7.0], [-0.00091, -0.000107, 8.791386], [2.049332, 0.003145, 10.580273], [5.125202, 1.77575, 7.000364], [3.075218, 1.777099, 8.792019], [5.125314, 1.778524, 10.58899], [8.20069, 3.550804, 7.000424], [6.151054, 3.55106, 8.792209], [8.200711, 3.549982, 10.59024], [8.200974, -0.000152, 7.000376], [6.15041, 0.000731, 8.792492], [8.199497, -0.001337, 10.588969], [11.275954, 1.775644, 7.00022], [9.224681, 1.774983, 8.792116], [11.270985, 1.774349, 10.585009], [8.827883, 1.265034, 14.280106], [10.246739, 2.628714, 15.898916], [8.826315, 1.262615, 17.759881], [6.45947, 3.721247, 14.278674], [7.879405, 5.085514, 15.899435], [6.460359, 3.720988, 17.760078], [5.51569, 0.440009, 14.280332], [6.933831, 1.809303, 15.898258], [5.514247, 0.443472, 17.759836], [4.092126, 6.181452, 14.280728], [5.512999, 7.545904, 15.901027], [4.095053, 6.17953, 17.760019], [3.150704, 2.900409, 14.281274], [4.568148, 4.267474, 15.899041], [3.148929, 2.901552, 17.760133], [-3.946936, 10.274077, 14.290221], [3.623083, 0.989397, 15.90032], [-3.947849, 10.276713, 17.76118], [1.728432, 8.638941, 14.278854], [3.148119, 10.004312, 15.900012], [1.729215, 8.638046, 17.759809], [0.783954, 5.360176, 14.278201], [2.201987, 6.726319, 15.899389], [0.783157, 5.359998, 17.75977], [-0.158534, 2.084286, 14.284774], [1.257851, 3.448505, 15.899824], [-0.163167, 2.081984, 17.760486], [5.040618, 9.461083, 14.287992], [0.310824, 0.170788, 15.90201], [5.041434, 9.457475, 17.760855], [-1.583952, 7.814574, 14.28185], [-0.163919, 9.183586, 15.899057], [-1.58287, 7.818371, 17.759956], [-2.528641, 4.540957, 14.279678], [-1.109243, 5.905387, 15.899571], [-2.528734, 4.540389, 17.759929], [7.402252, 6.998362, 14.285938], [-3.475573, 8.362866, 15.901164], [7.406806, 6.998799, 17.760557]]}}, "notes_on_the_results": {"warnings": ["One barrier is too near zero for this method to settle the type of alignment."]}, "run_times": ["r²SCAN+rVV10 relaxation of a free sheet in VASP, on 9×9 k-points, 2 runs (3 atoms): 271 to 325 s each on 16 vCPUs (Intel Xeon).", "r²SCAN and HSE06 bands of a free sheet in VASP, on 18×18 k-points, 2 runs (3 atoms): 241 to 262 s each on 16 vCPUs (Intel Xeon).", "r²SCAN bands of a free sheet with spin–orbit coupling in VASP, on 36×36 k-points, 2 runs (3 atoms): 333 to 440 s each on 16 vCPUs (AMD EPYC, Intel Xeon).", "r²SCAN+rVV10 search for the stack's spacing in VASP, on 2×2 k-points (75 atoms): 2,206 s on 60 vCPUs (AMD EPYC).", "r²SCAN+rVV10 relaxation of the stack in VASP, on 2×2 k-points (75 atoms): 1,162 s on 60 vCPUs (AMD EPYC).", "r²SCAN+rVV10 energy and dipole of the stack in VASP, on 2×2 k-points (75 atoms): 1,562 s on 60 vCPUs (AMD EPYC).", "r²SCAN+rVV10 energy and dipole of the stack's lower sheet in VASP, on 2×2 k-points (36 atoms): 484 s on 60 vCPUs (AMD EPYC).", "r²SCAN+rVV10 energy and dipole of the stack's upper sheet in VASP, on 2×2 k-points (39 atoms): 380 s on 60 vCPUs (AMD EPYC)."]}